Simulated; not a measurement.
{"material": "VPd₃ on AlGaN₂(0001)", "family": "contacts to nitride semiconductors", "design": {"semiconductor": "AlGaN2", "face": "(0001)", "contact": "VPd3"}, "name": "VPd₃ on AlGaN₂(0001)", "semiconductor": "AlGaN2", "semiconductor_face": "(0001)", "contact": "VPd3", "contact_structure": "relaxed from COD 2311010", "contact_space_group": "I4/mmm", "spin": "none, so any magnetic order is left out", "terminating_element": null, "segregated_element": null, "method": "Periodic cells of alternating semiconductor and contact, each with two interfaces and its own orientation of the contact, which takes the strain. The learned potential PET-MAD chose each cell's endings and arrangement. Our DFT code then relaxed all but the semiconductor's middle in r²SCAN (PAW, 480 eV). A barrier joins r²SCAN's Fermi level to the bulk's HSE06 band edges through the electrostatic potential in that middle, with spin–orbit coupling in the valence edge. It is the named face's, and the interface energy is the mean of that face's and the opposite one's. The interface energy is against the bulk semiconductor and the strained contact, whose strain energy is the learned potential's, at the chemical potentials given, which are in the middle of any range that is left free, and against the pure element for any added atoms. That with no reservoir has each cell at the potentials that favour it least, of those that the two crystals allow with the difference between the two mixed elements held as given. A relaxation has settled once its forces are under 0.12 eV/Å and the next step promises under 0.03 eV, or once they are under 0.35 eV/Å and two steps have gained under 0.03 eV.", "check_against_measurements": {"summary": "This method failed its comparison with measurements on such contacts. Against published electron barriers of 13 contacts on GaN and AlN, it was 1.16 eV off (root mean square), though studies of n-type and p-type layers differ by more than that among themselves. Within one study, the difference between two contacts was 1.00 eV off, which is worse than the 0.42 eV of predicting none. AlGaN₂, BN, most compounds and interface energies are unchecked. That comparison came before the search was made to favour stoichiometric faces, and a rerun of most of its cases was still worse than predicting none. The calculated gaps of GaN and AlN are 3.15 and 5.61 eV, against a measured 3.43 (Liu et al., MRS Proceedings) and 6.02 (Physical Review B 82, 075208, 2010). So these values are this method's, and aren't known to be a real contact's.", "properties": {}}, "notes": ["across this face the ordered alloy is a stack of pure planes, and each face is tried with only three of its four endings, so which parent compound's layer the contact meets, and a surplus of up to a plane, needn't be a preference", "on this polar face the barrier is rough, as the potential's slope in the semiconductor's middle is followed in a straight line to the face", "every interface is clean and at 0 K; the search lets the outer 3 to 4 Å of each crystal mix, which for a reactive metal can take up most or all of the contact, as that may be only 11 Å thick", "the search is short and can miss the lowest arrangement, and the barriers have no image lowering or band bending", "the k-mesh is shifted to leave out the zone's centre, so states at a band's very edge aren't sampled; a negative barrier means that the Fermi level lies in the band, and its size is rough", "VASP supplied the band edges' small steps from the k-mesh to the true extrema, and the spin–orbit shift", "the two mixed elements' chemical potentials differ as the energies of formation of AlN and GaN do, or as nearly as the contact allows", "in choosing the cells, any more or less N than a stoichiometric face has was priced at whichever end of the semiconductor's range of chemical potentials favours it least", "AlGaN₂ is an ordered crystal, which stands for the alloy with equal parts", "the search could add or remove outer atoms, so the element that meets the contact needn't be the one that usually ends this face"], "caution": "Some of these results are doubtful; see the notes after them.", "electron_barrier_eV": 1.85, "hole_barrier_eV": 2.34, "hse06_band_gap_eV": 4.18, "interface_energy_J_per_m2": 1.47, "interface_energy_with_no_reservoir_J_per_m2": 1.52, "values_are": "means over the cells", "cells_without_a_result": 0, "barrier_standard_error_eV": 0.21, "barrier_standard_error_is": "from these cells' scatter", "chemical_potentials_against_the_elements_eV": {"Al": -2.6, "Ga": -0.65, "N": -0.65, "V": -0.49, "Pd": -0.16}, "cells": [{"contact_face": "(112)", "contact_strains_percent": [0.3, -0.2], "area_angstrom2": 51.4, "formula": "Al24Ga30N54Pd36V12", "electron_barrier_eV": 1.64, "hole_barrier_eV": 2.55, "interface_energy_J_per_m2": 1.38, "rough_electron_barrier_at_the_opposite_face_eV": 2.22, "k_mesh": [6, 4, 1], "largest_force_eV_per_angstrom": 0.095, "relaxation_settled": true, "thickest_mixed_layer_angstrom": 2.6, "contact_atoms": 48, "contact_atoms_over_3.6_angstrom_from_the_semiconductors": 29, "structure_from_the_learned_potential": {"lattice_angstrom": [[0.0, 5.448, 0.0], [-9.436, 0.0, 0.0], [2.89, -2.6, 36.709]], "species": ["V", "Pd", "V", "Pd", "Pd", "Pd", "Pd", "Pd", "Pd", "Pd", "Pd", "Pd", "Pd", "Pd", "V", "V", "N", "N", "N", "N", "N", "N", "Ga", "Ga", "Ga", "Ga", "Ga", "Ga", "N", "N", "N", "N", "N", "N", "Al", "Al", "Al", "Al", "Al", "Al", "N", "N", "N", "N", "N", "N", "Ga", "Ga", "Ga", "Ga", "Ga", "Ga", "N", "N", "N", "N", "N", "N", "Al", "Al", "Al", "Al", "Al", "Al", "N", "N", "N", "N", "N", "N", "Ga", "Ga", "Ga", "Ga", "Ga", "Ga", "N", "N", "N", "N", "N", "N", "Al", "Al", "Al", "Al", "Al", "Al", "N", "N", "N", "N", "N", "N", "Ga", "Ga", "Ga", "Ga", "Ga", "Ga", "N", "N", "N", "N", "N", "N", "Al", "Al", "Al", "Al", "Al", "Al", "N", "N", "N", "N", "N", "N", "V", "Ga", "Ga", "Ga", "Ga", "Ga", "Pd", "Pd", "Pd", "Pd", "Pd", "Pd", "Ga", "V", "Pd", "Pd", "Pd", "Pd", "Pd", "Pd", "V", "V", "V", "V", "Pd", "Pd", "Pd", "Pd", "Pd", "Pd", "V", "V", "Pd", "Pd", "Pd", "Pd", "Pd", "Pd"], "cartesian_positions_angstrom": [[-7.065, 3.066, -14.838], [-2.424, 0.324, -14.877], [-2.406, 3.185, -14.793], [-7.13, 0.474, -14.814], [-4.724, 1.743, -14.849], [-0.051, 4.459, -14.783], [-0.078, 1.744, -14.746], [-4.803, 4.454, -14.727], [-3.02, 1.799, -12.765], [-7.762, 4.432, -12.769], [-7.876, 1.78, -12.566], [-0.88, 3.212, -12.537], [-3.224, 4.656, -12.522], [-5.424, 2.96, -12.516], [-0.663, 0.258, -12.423], [-5.646, 0.326, -12.397], [-0.054, 0.04, -10.624], [-6.217, 0.033, -10.608], [-7.869, 2.678, -10.491], [-1.544, 2.734, -10.487], [-3.141, 5.422, -10.455], [-4.751, 2.724, -10.431], [-7.86, 4.532, -9.972], [-3.148, 1.818, -9.908], [-0.006, 1.844, -9.823], [-1.597, 4.519, -9.816], [-4.684, 4.513, -9.813], [-6.295, 1.844, -9.805], [-7.863, 4.548, -7.982], [-3.141, 1.817, -7.91], [-0.001, 1.806, -7.883], [-1.562, 4.541, -7.878], [-6.298, 1.805, -7.87], [-4.726, 4.543, -7.871], [-7.867, 2.731, -7.327], [-4.712, 2.716, -7.312], [-3.145, 0.011, -7.312], [-1.579, 2.716, -7.31], [-9.426, 5.444, -7.316], [-6.3, 5.443, -7.312], [-6.3, 5.444, -5.429], [-7.866, 2.734, -5.439], [-3.145, 5.449, -5.425], [-4.719, 2.722, -5.425], [0.007, -0.002, -5.432], [-1.574, 2.723, -5.424], [-7.865, 4.54, -4.747], [-9.435, 1.817, -4.759], [-4.72, 4.54, -4.758], [-6.294, 1.817, -4.761], [-1.572, 4.541, -4.757], [-3.146, 1.816, -4.752], [-7.864, 4.54, -2.798], [-9.436, 1.816, -2.798], [-4.718, 4.54, -2.798], [-6.291, 1.816, -2.798], [-1.573, 4.54, -2.798], [-3.145, 1.816, -2.798], [-6.291, 5.448, -2.226], [-7.864, 2.724, -2.226], [-3.145, 5.448, -2.226], [-4.718, 2.724, -2.226], [0.0, 0.0, -2.226], [-1.573, 2.724, -2.226], [-6.291, 5.448, -0.334], [-7.864, 2.724, -0.334], [-3.145, 5.448, -0.334], [-4.718, 2.724, -0.334], [0.0, 0.0, -0.334], [-1.573, 2.724, -0.334], [-7.864, 4.54, 0.334], [-9.436, 1.816, 0.334], [-4.718, 4.54, 0.334], [-6.291, 1.816, 0.334], [-1.573, 4.54, 0.334], [-3.145, 1.816, 0.334], [-7.864, 4.54, 2.3], [-9.436, 1.816, 2.3], [-4.718, 4.54, 2.3], [-6.291, 1.816, 2.3], [-1.573, 4.54, 2.3], [-3.145, 1.816, 2.3], [-6.291, 5.448, 2.872], [-7.864, 2.724, 2.872], [-3.145, 5.448, 2.872], [-4.718, 2.724, 2.872], [0.0, 0.0, 2.872], [-1.573, 2.724, 2.872], [-6.293, 5.448, 4.774], [-7.864, 2.726, 4.776], [-3.151, 5.451, 4.77], [-4.723, 2.724, 4.777], [0.007, 0.002, 4.776], [-1.574, 2.722, 4.769], [-7.857, 4.538, 5.435], [-9.435, 1.82, 5.42], [-4.723, 4.542, 5.423], [-6.296, 1.813, 5.434], [-1.574, 4.542, 5.397], [-3.148, 1.818, 5.418], [-1.572, 4.542, 7.366], [-4.712, 4.545, 7.401], [-6.298, 1.811, 7.409], [-0.011, 1.82, 7.404], [-3.14, 1.817, 7.401], [-7.859, 4.535, 7.426], [-9.442, 0.001, 7.915], [-3.138, -0.001, 7.925], [-1.576, 2.742, 7.935], [-4.723, 2.725, 7.949], [-7.872, 2.709, 7.986], [-6.278, -0.0, 7.986], [-4.719, 2.71, 9.827], [-0.074, 5.423, 9.835], [-3.06, 5.434, 9.86], [-7.906, 2.673, 9.891], [-1.591, 2.844, 9.876], [-6.262, 5.436, 9.898], [-1.564, 4.603, 10.532], [-7.843, 4.496, 10.584], [-6.283, 1.814, 10.603], [-3.168, 1.858, 10.595], [-0.059, 1.83, 10.662], [-4.73, 4.469, 10.661], [-1.031, 0.462, 12.746], [-5.811, 3.124, 12.816], [-0.842, 3.162, 12.878], [-3.422, 4.537, 12.892], [-8.001, 4.722, 12.993], [-3.421, 1.79, 13.005], [-8.046, 1.862, 13.121], [-5.66, 0.398, 13.178], [-1.816, 4.583, 15.172], [-6.523, 1.88, 15.228], [-6.524, 4.576, 15.243], [-1.829, 1.894, 15.236], [-4.165, 0.492, 15.241], [-8.876, 0.56, 15.256], [-4.162, 3.253, 15.215], [-8.951, 3.328, 15.323], [-7.36, 0.513, 17.428], [-2.609, 0.533, 17.459], [-2.626, 3.26, 17.411], [-7.35, 3.253, 17.449], [-0.272, 1.899, 17.475], [-4.981, 1.883, 17.472], [-0.284, 4.627, 17.476], [-4.986, 4.605, 17.477], [-5.763, 3.271, 19.7], [-1.041, 3.222, 19.712], [-1.04, 0.564, 19.705], [-5.753, 0.508, 19.711], [-8.126, 4.61, 19.686], [-3.38, 4.61, 19.652], [-8.087, 1.879, 19.651], [-3.407, 1.9, 19.69]]}, "structure_relaxed_in_r2scan": {"lattice_angstrom": [[0.0, 5.448, 0.0], [-9.436, 0.0, 0.0], [2.89, -2.557, 36.658]], "species": ["V", "Pd", "V", "Pd", "Pd", "Pd", "Pd", "Pd", "Pd", "Pd", "Pd", "Pd", "Pd", "Pd", "V", "V", "N", "N", "N", "N", "N", "N", "Ga", "Ga", "Ga", "Ga", "Ga", "Ga", "N", "N", "N", "N", "N", "N", "Al", "Al", "Al", "Al", "Al", "Al", "N", "N", "N", "N", "N", "N", "Ga", "Ga", "Ga", "Ga", "Ga", "Ga", "N", "N", "N", "N", "N", "N", "Al", "Al", "Al", "Al", "Al", "Al", "N", "N", "N", "N", "N", "N", "Ga", "Ga", "Ga", "Ga", "Ga", "Ga", "N", "N", "N", "N", "N", "N", "Al", "Al", "Al", "Al", "Al", "Al", "N", "N", "N", "N", "N", "N", "Ga", "Ga", "Ga", "Ga", "Ga", "Ga", "N", "N", "N", "N", "N", "N", "Al", "Al", "Al", "Al", "Al", "Al", "N", "N", "N", "N", "N", "N", "V", "Ga", "Ga", "Ga", "Ga", "Ga", "Pd", "Pd", "Pd", "Pd", "Pd", "Pd", "Ga", "V", "Pd", "Pd", "Pd", "Pd", "Pd", "Pd", "V", "V", "V", "V", "Pd", "Pd", "Pd", "Pd", "Pd", "Pd", "V", "V", "Pd", "Pd", "Pd", "Pd", "Pd", "Pd"], "cartesian_positions_angstrom": [[-7.053, 3.01, -14.775], [-2.454, 0.261, -14.839], [-2.404, 3.093, -14.715], [-7.154, 0.432, -14.782], [-4.744, 1.68, -14.81], [-0.077, 4.417, -14.747], [-0.115, 1.686, -14.709], [-4.824, 4.404, -14.71], [-3.061, 1.711, -12.694], [-7.802, 4.386, -12.728], [-7.878, 1.732, -12.556], [-0.888, 3.116, -12.508], [-3.19, 4.554, -12.521], [-5.46, 2.94, -12.513], [-0.674, 0.24, -12.464], [-5.663, 0.282, -12.43], [-0.046, 0.042, -10.632], [-6.215, 0.035, -10.6], [-7.859, 2.694, -10.484], [-1.554, 2.754, -10.457], [-3.14, 5.453, -10.429], [-4.739, 2.746, -10.416], [-7.856, 4.544, -9.961], [-3.149, 1.836, -9.884], [-0.004, 1.848, -9.851], [-1.594, 4.547, -9.828], [-4.68, 4.535, -9.818], [-6.283, 1.849, -9.828], [-7.861, 4.558, -7.96], [-3.139, 1.832, -7.879], [0.001, 1.816, -7.882], [-1.556, 4.554, -7.865], [-6.294, 1.814, -7.863], [-4.725, 4.556, -7.853], [-7.864, 2.736, -7.339], [-4.713, 2.728, -7.316], [-3.142, 0.02, -7.316], [-1.573, 2.729, -7.316], [-9.424, 5.456, -7.319], [-6.297, 5.454, -7.313], [-6.297, 5.45, -5.417], [-7.864, 2.738, -5.435], [-3.142, 5.454, -5.415], [-4.718, 2.727, -5.416], [0.009, 0.005, -5.422], [-1.569, 2.729, -5.417], [-7.863, 4.544, -4.756], [-9.432, 1.823, -4.767], [-4.717, 4.544, -4.766], [-6.293, 1.822, -4.769], [-1.569, 4.546, -4.765], [-3.144, 1.822, -4.763], [-7.864, 4.54, -2.798], [-9.436, 1.816, -2.798], [-4.718, 4.54, -2.798], [-6.291, 1.816, -2.798], [-1.573, 4.54, -2.798], [-3.145, 1.816, -2.798], [-6.291, 5.448, -2.226], [-7.864, 2.724, -2.226], [-3.145, 5.448, -2.226], [-4.718, 2.724, -2.226], [0.0, 0.0, -2.226], [-1.573, 2.724, -2.226], [-6.291, 5.448, -0.334], [-7.864, 2.724, -0.334], [-3.145, 5.448, -0.334], [-4.718, 2.724, -0.334], [0.0, 0.0, -0.334], [-1.573, 2.724, -0.334], [-7.864, 4.54, 0.334], [-9.436, 1.816, 0.334], [-4.718, 4.54, 0.334], [-6.291, 1.816, 0.334], [-1.573, 4.54, 0.334], [-3.145, 1.816, 0.334], [-7.864, 4.54, 2.3], [-9.436, 1.816, 2.3], [-4.718, 4.54, 2.3], [-6.291, 1.816, 2.3], [-1.573, 4.54, 2.3], [-3.145, 1.816, 2.3], [-6.291, 5.448, 2.872], [-7.864, 2.724, 2.872], [-3.145, 5.448, 2.872], [-4.718, 2.724, 2.872], [0.0, 0.0, 2.872], [-1.573, 2.724, 2.872], [-6.288, 5.452, 4.768], [-7.859, 2.73, 4.77], [-3.144, 5.454, 4.761], [-4.716, 2.728, 4.77], [0.014, 0.007, 4.768], [-1.566, 2.724, 4.759], [-7.852, 4.542, 5.445], [-9.43, 1.825, 5.43], [-4.717, 4.546, 5.429], [-6.29, 1.817, 5.441], [-1.566, 4.545, 5.4], [-3.139, 1.823, 5.423], [-1.56, 4.551, 7.345], [-4.703, 4.554, 7.39], [-6.288, 1.82, 7.4], [-0.0, 1.829, 7.398], [-3.126, 1.827, 7.387], [-7.848, 4.545, 7.419], [-9.433, 0.009, 7.928], [-3.124, 0.008, 7.925], [-1.565, 2.755, 7.954], [-4.708, 2.732, 7.962], [-7.86, 2.719, 8.008], [-6.266, 0.01, 8.008], [-4.689, 2.715, 9.822], [-0.06, 5.442, 9.83], [-3.04, 5.442, 9.83], [-7.889, 2.685, 9.898], [-1.573, 2.87, 9.872], [-6.246, 5.442, 9.907], [-1.556, 4.652, 10.509], [-7.819, 4.507, 10.636], [-6.257, 1.825, 10.633], [-3.141, 1.865, 10.647], [-0.05, 1.866, 10.707], [-4.714, 4.463, 10.701], [-1.09, 0.432, 12.705], [-5.862, 3.105, 12.82], [-0.869, 3.121, 12.88], [-3.476, 4.521, 12.915], [-8.047, 4.706, 13.029], [-3.466, 1.76, 13.034], [-8.103, 1.825, 13.144], [-5.703, 0.391, 13.174], [-1.821, 4.544, 15.152], [-6.535, 1.841, 15.209], [-6.538, 4.548, 15.24], [-1.864, 1.841, 15.232], [-4.162, 0.425, 15.246], [-8.911, 0.529, 15.264], [-4.191, 3.202, 15.191], [-8.97, 3.289, 15.342], [-7.378, 0.494, 17.449], [-2.629, 0.519, 17.457], [-2.656, 3.24, 17.395], [-7.378, 3.22, 17.438], [-0.298, 1.885, 17.463], [-5.007, 1.853, 17.454], [-0.309, 4.607, 17.465], [-5.018, 4.576, 17.48], [-5.801, 3.246, 19.666], [-1.072, 3.21, 19.707], [-1.073, 0.554, 19.69], [-5.782, 0.476, 19.711], [-8.16, 4.586, 19.676], [-3.404, 4.604, 19.639], [-8.112, 1.849, 19.639], [-3.446, 1.882, 19.676]]}}, {"contact_face": "(001)", "contact_strains_percent": [0.3, -3.5], "area_angstrom2": 42.8, "formula": "Al20Ga25N45Pd36V11", "electron_barrier_eV": 2.06, "hole_barrier_eV": 2.13, "interface_energy_J_per_m2": 1.57, "rough_electron_barrier_at_the_opposite_face_eV": 2.07, "k_mesh": [6, 4, 1], "largest_force_eV_per_angstrom": 0.115, "relaxation_settled": true, "thickest_mixed_layer_angstrom": 0.0, "contact_atoms": 47, "contact_atoms_over_3.6_angstrom_from_the_semiconductors": 36, "structure_from_the_learned_potential": {"lattice_angstrom": [[0.0, 5.448, 0.0], [-7.864, -2.724, 0.0], [1.072, -0.862, 38.998]], "species": ["Pd", "Pd", "Pd", "Pd", "Pd", "Pd", "Pd", "V", "V", "Pd", "Pd", "N", "N", "N", "N", "N", "Ga", "Ga", "Ga", "Ga", "Ga", "N", "N", "N", "N", "N", "Al", "Al", "Al", "Al", "Al", "N", "N", "N", "N", "N", "Ga", "Ga", "Ga", "Ga", "Ga", "N", "N", "N", "N", "N", "Al", "Al", "Al", "Al", "Al", "N", "N", "N", "N", "N", "Ga", "Ga", "Ga", "Ga", "Ga", "N", "N", "N", "N", "N", "Al", "Al", "Al", "Al", "Al", "N", "N", "N", "N", "N", "Ga", "Ga", "Ga", "Ga", "Ga", "N", "N", "N", "N", "N", "Al", "Al", "Al", "Al", "Al", "N", "N", "N", "N", "N", "Ga", "Ga", "Ga", "Ga", "Ga", "Pd", "Pd", "Pd", "Pd", "Pd", "Pd", "V", "Pd", "Pd", "V", "V", "Pd", "Pd", "Pd", "Pd", "Pd", "Pd", "Pd", "V", "Pd", "V", "Pd", "V", "Pd", "Pd", "Pd", "Pd", "Pd", "Pd", "Pd", "V", "Pd", "V", "Pd", "V", "Pd"], "cartesian_positions_angstrom": [[-4.489, -1.374, -14.643], [-4.49, 1.347, -14.558], [-1.881, 4.092, -14.469], [-1.875, 1.324, -14.396], [-7.101, -1.355, -14.366], [-7.1, 1.361, -14.366], [-3.486, -0.105, -12.495], [-0.226, -0.006, -12.427], [-5.962, -0.009, -12.412], [-5.513, 2.796, -12.469], [-0.721, 2.782, -12.441], [-6.26, -0.003, -10.547], [-0.026, -0.006, -10.551], [-1.539, 2.726, -10.467], [-4.755, 2.728, -10.457], [-3.14, -0.002, -10.439], [-3.146, 1.828, -9.94], [-7.866, -0.906, -9.842], [-6.285, 1.818, -9.837], [-1.607, 4.515, -9.842], [-4.678, -0.932, -9.824], [-7.848, -0.92, -7.901], [-3.144, 1.825, -7.922], [-6.307, 1.804, -7.897], [-1.567, 4.545, -7.892], [-4.726, -0.905, -7.878], [-3.145, 0.016, -7.326], [-1.58, 2.721, -7.328], [-4.711, 2.718, -7.324], [-0.004, 5.442, -7.302], [-6.29, -0.006, -7.298], [-6.293, 0.001, -5.42], [-3.146, 0.002, -5.433], [-4.721, 2.721, -5.434], [-0.001, 0.002, -5.422], [-1.572, 2.722, -5.437], [-7.867, -0.906, -4.753], [-4.716, -0.909, -4.759], [-6.29, 1.818, -4.753], [-1.576, 4.538, -4.759], [-3.146, 1.816, -4.76], [-7.864, -0.908, -2.798], [-4.718, -0.908, -2.798], [-6.291, 1.816, -2.798], [-1.573, 4.54, -2.798], [-3.145, 1.816, -2.798], [-6.291, 0.0, -2.226], [-3.145, 0.0, -2.226], [-4.718, 2.724, -2.226], [0.0, 0.0, -2.226], [-1.573, 2.724, -2.226], [-6.291, 0.0, -0.334], [-3.145, 0.0, -0.334], [-4.718, 2.724, -0.334], [0.0, 0.0, -0.334], [-1.573, 2.724, -0.334], [-7.864, -0.908, 0.334], [-4.718, -0.908, 0.334], [-6.291, 1.816, 0.334], [-1.573, 4.54, 0.334], [-3.145, 1.816, 0.334], [-7.864, -0.908, 2.3], [-4.718, -0.908, 2.3], [-6.291, 1.816, 2.3], [-1.573, 4.54, 2.3], [-3.145, 1.816, 2.3], [-6.291, 0.0, 2.872], [-3.145, 0.0, 2.872], [-4.718, 2.724, 2.872], [0.0, 0.0, 2.872], [-1.573, 2.724, 2.872], [-6.29, 0.001, 4.768], [-3.148, 0.002, 4.768], [-4.719, 2.725, 4.77], [-0.0, 0.001, 4.77], [-1.575, 2.724, 4.77], [-7.863, -0.905, 5.423], [-4.719, -0.908, 5.427], [-6.29, 1.816, 5.428], [-1.575, 4.542, 5.423], [-3.148, 1.816, 5.428], [-4.718, -0.909, 7.397], [-7.859, -0.904, 7.394], [-1.577, 4.544, 7.394], [-6.287, 1.815, 7.401], [-3.148, 1.815, 7.402], [-0.001, 0.002, 7.94], [-1.571, 2.727, 7.941], [-6.285, -0.002, 7.96], [-3.151, -0.002, 7.96], [-4.718, 2.73, 7.966], [-0.003, 5.448, 9.842], [-1.572, 2.724, 9.844], [-6.287, -0.008, 9.873], [-3.151, -0.007, 9.873], [-4.719, 2.73, 9.878], [-0.002, 1.814, 10.541], [-1.572, 4.539, 10.542], [-6.307, 1.822, 10.538], [-3.132, 1.822, 10.54], [-4.719, -0.908, 10.635], [-0.782, 3.175, 12.754], [-0.804, 0.45, 12.755], [-6.019, 0.525, 12.782], [-3.428, 0.522, 12.784], [-3.413, 3.252, 12.786], [-6.039, 3.256, 12.788], [-4.722, 1.844, 14.69], [-7.358, 1.852, 14.685], [-2.092, 1.85, 14.685], [-7.345, -0.868, 14.751], [-2.1, 4.579, 14.748], [-4.725, -0.855, 14.709], [-6.035, 0.496, 16.681], [-6.035, 3.214, 16.67], [-3.414, 3.213, 16.668], [-3.412, 0.495, 16.68], [-0.792, 0.487, 16.68], [-0.794, 3.213, 16.676], [-2.099, 1.856, 18.656], [-7.348, -0.869, 18.64], [-7.345, 1.853, 18.644], [-4.716, 1.864, 18.647], [-4.722, -0.876, 18.646], [-2.109, 4.566, 18.648], [-0.788, 3.215, 20.62], [-0.786, 0.481, 20.598], [-6.038, 3.215, 20.601], [-6.043, 0.5, 20.592], [-3.415, 0.487, 20.614], [-3.412, 3.213, 20.638], [-4.738, 1.834, 22.533], [-2.051, 1.813, 22.574], [-2.077, 4.591, 22.6], [-7.32, 1.869, 22.615], [-7.355, -0.879, 22.617], [-4.798, -0.849, 22.566]]}, "structure_relaxed_in_r2scan": {"lattice_angstrom": [[0.0, 5.448, 0.0], [-7.864, -2.724, 0.0], [1.042, -0.887, 38.977]], "species": ["Pd", "Pd", "Pd", "Pd", "Pd", "Pd", "Pd", "V", "V", "Pd", "Pd", "N", "N", "N", "N", "N", "Ga", "Ga", "Ga", "Ga", "Ga", "N", "N", "N", "N", "N", "Al", "Al", "Al", "Al", "Al", "N", "N", "N", "N", "N", "Ga", "Ga", "Ga", "Ga", "Ga", "N", "N", "N", "N", "N", "Al", "Al", "Al", "Al", "Al", "N", "N", "N", "N", "N", "Ga", "Ga", "Ga", "Ga", "Ga", "N", "N", "N", "N", "N", "Al", "Al", "Al", "Al", "Al", "N", "N", "N", "N", "N", "Ga", "Ga", "Ga", "Ga", "Ga", "N", "N", "N", "N", "N", "Al", "Al", "Al", "Al", "Al", "N", "N", "N", "N", "N", "Ga", "Ga", "Ga", "Ga", "Ga", "Pd", "Pd", "Pd", "Pd", "Pd", "Pd", "V", "Pd", "Pd", "V", "V", "Pd", "Pd", "Pd", "Pd", "Pd", "Pd", "Pd", "V", "Pd", "V", "Pd", "V", "Pd", "Pd", "Pd", "Pd", "Pd", "Pd", "Pd", "V", "Pd", "V", "Pd", "V", "Pd"], "cartesian_positions_angstrom": [[-4.464, -1.374, -14.624], [-4.463, 1.359, -14.531], [-1.858, 4.098, -14.464], [-1.853, 1.332, -14.374], [-7.078, -1.324, -14.326], [-7.073, 1.383, -14.326], [-3.438, -0.089, -12.473], [-0.244, -0.0, -12.467], [-5.894, -0.005, -12.443], [-5.519, 2.812, -12.464], [-0.694, 2.8, -12.423], [-6.252, -0.006, -10.57], [-0.042, -0.008, -10.576], [-1.535, 2.729, -10.465], [-4.773, 2.733, -10.466], [-3.156, 0.001, -10.416], [-3.153, 1.837, -9.943], [-7.859, -0.912, -9.856], [-6.305, 1.812, -9.85], [-1.612, 4.52, -9.842], [-4.692, -0.93, -9.818], [-7.849, -0.924, -7.9], [-3.15, 1.828, -7.918], [-6.312, 1.798, -7.896], [-1.571, 4.545, -7.882], [-4.73, -0.909, -7.864], [-3.149, 0.016, -7.327], [-1.581, 2.719, -7.332], [-4.718, 2.716, -7.323], [-0.006, 5.439, -7.301], [-6.295, -0.009, -7.296], [-6.296, -0.001, -5.413], [-3.147, 0.001, -5.429], [-4.723, 2.718, -5.428], [-0.001, -0.001, -5.417], [-1.573, 2.72, -5.434], [-7.869, -0.909, -4.755], [-4.718, -0.911, -4.762], [-6.292, 1.816, -4.754], [-1.577, 4.536, -4.762], [-3.147, 1.814, -4.762], [-7.864, -0.908, -2.798], [-4.718, -0.908, -2.798], [-6.291, 1.816, -2.798], [-1.573, 4.54, -2.798], [-3.145, 1.816, -2.798], [-6.291, 0.0, -2.226], [-3.145, 0.0, -2.226], [-4.718, 2.724, -2.226], [0.0, 0.0, -2.226], [-1.573, 2.724, -2.226], [-6.291, 0.0, -0.334], [-3.145, 0.0, -0.334], [-4.718, 2.724, -0.334], [0.0, 0.0, -0.334], [-1.573, 2.724, -0.334], [-7.864, -0.908, 0.334], [-4.718, -0.908, 0.334], [-6.291, 1.816, 0.334], [-1.573, 4.54, 0.334], [-3.145, 1.816, 0.334], [-7.864, -0.908, 2.3], [-4.718, -0.908, 2.3], [-6.291, 1.816, 2.3], [-1.573, 4.54, 2.3], [-3.145, 1.816, 2.3], [-6.291, 0.0, 2.872], [-3.145, 0.0, 2.872], [-4.718, 2.724, 2.872], [0.0, 0.0, 2.872], [-1.573, 2.724, 2.872], [-6.29, 0.006, 4.766], [-3.146, 0.007, 4.766], [-4.717, 2.73, 4.769], [0.001, 0.006, 4.768], [-1.573, 2.73, 4.768], [-7.861, -0.9, 5.426], [-4.717, -0.9, 5.427], [-6.29, 1.821, 5.429], [-1.574, 4.548, 5.426], [-3.145, 1.821, 5.43], [-4.717, -0.892, 7.39], [-7.858, -0.892, 7.39], [-1.576, 4.556, 7.392], [-6.29, 1.827, 7.397], [-3.143, 1.827, 7.398], [-0.002, 0.016, 7.954], [-1.567, 2.74, 7.956], [-6.285, 0.011, 7.972], [-3.15, 0.012, 7.974], [-4.717, 2.745, 7.961], [-0.001, 5.463, 9.848], [-1.566, 2.74, 9.853], [-6.285, 0.005, 9.879], [-3.148, 0.007, 9.882], [-4.717, 2.748, 9.853], [0.003, 1.824, 10.579], [-1.569, 4.552, 10.572], [-6.294, 1.845, 10.552], [-3.14, 1.85, 10.556], [-4.718, -0.904, 10.644], [-0.775, 3.082, 12.772], [-0.816, 0.359, 12.77], [-6.019, 0.51, 12.754], [-3.436, 0.522, 12.751], [-3.413, 3.259, 12.789], [-6.04, 3.248, 12.788], [-4.726, 1.82, 14.66], [-7.339, 1.815, 14.674], [-2.117, 1.814, 14.673], [-7.348, -0.887, 14.749], [-2.099, 4.55, 14.751], [-4.725, -0.853, 14.704], [-6.035, 0.478, 16.68], [-6.036, 3.197, 16.668], [-3.418, 3.194, 16.664], [-3.411, 0.474, 16.683], [-0.793, 0.466, 16.663], [-0.799, 3.189, 16.653], [-2.104, 1.834, 18.656], [-7.356, -0.881, 18.631], [-7.346, 1.841, 18.65], [-4.715, 1.85, 18.64], [-4.729, -0.89, 18.649], [-2.106, 4.542, 18.636], [-0.79, 3.201, 20.619], [-0.786, 0.464, 20.594], [-6.037, 3.21, 20.593], [-6.046, 0.491, 20.591], [-3.415, 0.47, 20.605], [-3.411, 3.198, 20.643], [-4.714, 1.827, 22.525], [-2.049, 1.788, 22.581], [-2.092, 4.568, 22.616], [-7.308, 1.869, 22.628], [-7.362, -0.884, 22.583], [-4.806, -0.852, 22.581]]}}], "notes_on_the_results": {"notes": ["in 1 of its 2 cells the two crystals have mixed, so the interface isn't abrupt: the barrier there is that of the mixed layer found, and not of the contact's own crystal and face, and the interface energy includes the heat of that reaction, as far as this thin cell and short search let it go", "the search could add or remove atoms at the chemical potentials given, as if from a reservoir, and the interface energy includes what that gained; had the two crystals been their only source, with pure elements left over or the alloy's proportions shifted, the same cells would give 1.52 J/m², or less if those elements reacted in turn"]}, "run_times": ["structure search with the learned potential PET-MAD, 3 runs (137 to 171 atoms): 640 to 994 s each on 16 vCPUs (AMD EPYC, Intel Xeon).", "r²SCAN relaxation in our DFT code, 2 runs (137 to 156 atoms): 285 to 364 s each on 16 vCPUs (AMD EPYC).", "r²SCAN single point in our DFT code (156 atoms): 3,056 s on 16 vCPUs (AMD EPYC).", "r²SCAN single point in our DFT code (137 atoms): 228 s on 16 vCPUs (AMD EPYC)."]}